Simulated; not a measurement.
{"formula": "Na2Ti3O7", "space_group": "P2_1/m", "property": "the electronic and static permittivities, Born charges and optical vibrations at Γ", "method": {"name": "the dielectric response, starting from the crystal as relaxed in HSEsol", "program": "our DFT code", "run_in": "HSEsol", "as_run": ["Our DFT code calculated the response to a field and the vibrations at Γ by perturbation theory in HSEsol, for the relaxed crystal. The force constants come from a coarser k-mesh than usual, and are corrected by the change that r²SCAN shows between the two."], "by_quantity": ["birefringence: HSEsol, of the electrons alone, at long wavelengths; in size", "refractive index: HSEsol, of the electrons alone, at long wavelengths"], "in_general": "Perturbation theory gives the electronic permittivity and, except in most magnets, the Born charges. Where it can't take the ground state's functional, another stands in. Harmonic vibrations give the ions' part. Against measurements, r²SCAN's electronic permittivity was typically 5% off (HSE06's 2%), at worst 31% high or 66% low, and the top frequency 3%. Across 120 crystals, r²SCAN's static permittivity was typically 4% off below 20, and 21% above. Our DFT code gives the electrons' response and force constants. A repeat uses VASP. Our own scripts take slopes where runs give only forces or Berry phases, impose symmetry and sum rules, find the modes, and apply Gonze and Lee's formulas."}, "notes": ["Our DFT code calculated the response to a field and the vibrations at Γ by perturbation theory in HSEsol, for the relaxed crystal. The force constants come from a coarser k-mesh than usual, and are corrected by the change that r²SCAN shows between the two."], "structure": {"cell": {"a": 8.501, "b": 3.755, "c": 9.045, "beta": 101.67}, "sites": [["Na", "2e", -0.0019, 0.25, 0.1584], ["Na", "2e", 0.1796, 0.25, 0.5856], ["Ti", "2e", 0.5309, 0.25, 0.2802], ["Ti", "2e", 0.6459, 0.25, 0.9845], ["Ti", "2e", 0.7484, 0.25, 0.6765], ["O", "2e", 0.305, 0.25, 0.3173], ["O", "2e", 0.4159, 0.25, 0.044], ["O", "2e", 0.5158, 0.25, 0.7539], ["O", "2e", 0.6492, 0.25, 0.4623], ["O", "2e", 0.7173, 0.25, 0.187], ["O", "2e", 0.8234, 0.25, 0.9081], ["O", "2e", 0.9424, 0.25, 0.6532]], "relaxed_in": "HSEsol", "starting_structure": "a measured one from the Crystallography Open Database"}, "values": {"electronic_permittivity": 3.83, "static_permittivity": 23.5, "refractive_index": 1.958, "birefringence": 0.223, "lowest_optical_vibration_at_Γ_in_cm⁻¹": 70, "highest_vibration_at_Γ_without_the_longitudinal_shift_in_cm⁻¹": 947, "highest_vibration_at_Γ_with_the_longitudinal_shift_in_cm⁻¹": 995}, "notes_on_the_results": {"notes": ["Electronic permittivity ε∞, with the ions held: 3.92 along b, and from 3.36 to 4.23 in the plane of a and c, with a mean of 3.83. Well below the gap and above the vibrations, the mean gives a refractive index of 1.958, and the birefringence is 0.223.", "Born charges in e, as means over directions, with their range over an element's sites: Na +1.19 to +1.21, Ti +4.53 to +4.92, O −2.62 to −1.99.", "Static permittivity, with the ions free and the cell held: 20.2 along b, and from 9.08 to 41.2 in the plane of a and c, with a mean of 23.5. Of the 19.7 that the ions add to the mean, 5.23 comes from the vibration at 70 cm⁻¹ (kinetic energy 87% Na), 2.26 from that at 237 cm⁻¹ (38% Ti, 38% O and 24% Na) and 1.97 from that at 457 cm⁻¹ (86% O and 14% Ti). The polar vibrations' mean frequency, weighted by what each adds and taken over inverse squares, is 121 cm⁻¹.", "Optical vibrations at Γ, without the longitudinal shift, run from 70 to 947 cm⁻¹, and number 69. The lowest one's kinetic energy is 87% Na, and the highest one's 82% O and 18% Ti. With the field that a long polar wave brings, the highest frequency in any direction is 995 cm⁻¹."]}, "run_times": {"this_calculation": ["Our DFT code, HSEsol DFPT Γ-point phonons with their ground state (24 atoms, 18 k-points): 50 min on 16 vCPUs (AMD EPYC).", "Our DFT code, r²SCAN DFPT Γ-point phonons with their ground state, 2 runs (24 atoms): 3.4 min (18 k-points) and 9.0 min (36 k-points) on 16 vCPUs (AMD EPYC).", "Our DFT code, HSEsol single point (24 atoms, 12 k-points): 38 s on 16 vCPUs (AMD EPYC).", "Our DFT code, HSEsol DFPT permittivity and Born charges with their ground state (24 atoms, 12 k-points): 4.7 min on 16 vCPUs (AMD EPYC).", "Together these used 18 vCPU-hours."]}}